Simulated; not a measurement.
{"formula": "FrFeCl3", "space_group": "C2/c", "property": "magnetic ordering temperature, exchange couplings and magnons", "method": {"name": "r²SCAN+U+rVV10 (U = 2.5 eV on Fe) fit to collinear orders' energies, with a classical Monte Carlo", "program": "The DFT code and UppASD 6.0.2", "known_error": "On oxides and fluorides with a U it was mostly too low, and came within a quarter of the measured ordering temperature for 7 of 9 in our first test but only 1 of 11 in a second, where it gave 0.1 to 2 times the measured one, and it was far too high for a ferromagnetic iodide."}, "notes": ["These values belong to the calculated collinear order, which may well not be the real one, and another order would have others.", "The couplings are from the energies of collinear orders, with the relaxed crystal held. 18 runs were made, in cells of up to 40 atoms. The k-meshes have 8 to 18 points.", "The Curie–Weiss temperature is much rougher than an ordering temperature, and can have the wrong sign where couplings compete.", "With the same couplings, quantum spins S would have mean-field and Curie–Weiss temperatures (S + 1)/S times as large as these classical ones.", "With a U the couplings and magnons may still be too strong. Classical spins order too low, which can hide that in the temperature.", "The values leave out spin–orbit coupling.", "The remaining notes are on the crystal's structure and ground state.", "Nearly all the compounds of Fr from which the hull is built are copies of like elements' compounds, so a missing competing phase is likelier than usual.", "In our tests on five chlorides and bromides, the gap in r²SCAN with a U was up to 1.5 eV too narrow.", "r²SCAN+U+rVV10 can choose the wrong magnetic order, or give one to a crystal that really has none.", "With a U, an order of the d orbitals can distort a crystal far more than it really does."], "caution": "Some of these results are doubtful; see the notes after them.", "structure": {"cell": {"a": 7.277, "b": 12.679, "c": 6.028, "beta": 90.97}, "sites": [["Fr", "4e", 0, 0.3328, 0.25], ["Fe", "4a", 0, 0, 0], ["Cl", "4e", 0, 0.8427, 0.25], ["Cl", "8f", 0.2355, 0.0783, 0.2448]], "relaxed_in": "r²SCAN+U+rVV10 (U = 2.5 eV on Fe)", "starting_structure": "a guess, made by putting other elements into another crystal's structure, with its cell estimated from like compounds, by learned potentials and a fit to DFT's volumes"}, "values": {"neel_temperature_K": null}, "ground_state": {"method": "r²SCAN+U+rVV10", "program": "dft", "energy_above_hull_meV_per_atom": 0, "magnetic_order": "antiferromagnetic"}, "notes_on_the_results": {"notes": ["The fit is too poor for any of the figures below to be given as a value. Such a misfit comes from couplings of more than two spins, from orbitals that are filled differently in different orders, or from longer couplings than could be fitted.", "They are fitted to E = −Σ J e·e over pairs of unit vectors, so a positive J favours parallel spins. There are 7 couplings, out to 7.3 Å, which take in those of longer bonds. Of the couplings, 4 are too small to tell from none, and taken as none. The fit has no separate term for 2 bonds within that reach, the shortest at 7.31 Å, so their couplings are either missing or taken in by others. The fit misses the energies by 0.16 meV per spin, where those energies span 1.00 meV per spin. The spins are Fe 4.0 μB, by the orders' net moments.", "The chief couplings in meV, each with the first atom's number of such neighbours and how their spins lie: Fe–Fe +0.14 (1 at 3.01 Å, parallel), +0.14 (1 at 3.02 Å, opposed), −0.41 (1 at 6.03 Å, opposed), −0.26 (1 at 6.03 Å, opposed).", "All of one atom's couplings add up to: Fe +0.66 meV. In such a sum each counts as positive where it favours this order. In the model, parallel spins lie 0.53 meV per spin above this order, with the structure held.", "Cooled in UppASD, the model ends in a spiral or canted state, 0.01 meV per spin below this order. That gain is 2.1% of the cooled state's energy. In that state the Fe–Fe pairs at 3.01 Å that are parallel in this order have a mean cosine of +0.11, and the Fe–Fe pairs at 3.02 Å that are opposed in this order have a mean cosine of +0.10. The gain is under twice what the fit misses its own energies by, so it doesn't show which state is really lower.", "In a classical Monte Carlo (UppASD) the cooled state orders at 0.08 K, against 3.2 K in mean field. That state isn't the collinear order that was calculated. Its couplings of over a twentieth of the strongest join the spins only into chains. The Monte Carlo's figure then rests on what little holds the order together, and on the shape of the sample that was simulated, so it isn't given as a value. Whether and where the real crystal orders would also depend on quantum fluctuations and on the anisotropy, which is left out. The Curie–Weiss temperature is −1.5 K for these classical spins.", "The remaining notes are on the crystal's structure and ground state.", "The crystal's relaxation began in space group P6_3/mmc with 10 atoms in the primitive cell, and didn't keep that symmetry."]}, "run_times": {"this_property": ["r²SCAN+U+rVV10 single point, 18 runs (spin-polarised): from 61 s to 10 min (both of those: 40 atoms, 12 k-points) on 16 vCPUs, summing to 66 min.", "UppASD, classical Heisenberg Monte Carlo temperature scan with the model's ground state (4 spins and 8 couplings per cell, supercells of some thousands of spins): 50 s on 16 vCPUs (Intel Xeon).", "Together these used 18 vCPU-hours."]}}